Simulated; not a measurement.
{"series": "Ions by the loss of SMe from MCl3(SMe), in the gas", "what_changes": "the central atom, M", "about": "These values are gathered from the members' own records, and the series may have further members that aren't given here. A pair of members is compared in the methods that have both. The methods disagree on it if two put it in opposite orders, each by more than any stated margin, and it's otherwise too close to tell if one is within that margin. Signs are counted likewise. A percentage is null where the mean size is within the margin. Agreement between methods doesn't show that they're right.", "quantities": [{"quantity": "the threshold at 0 K of dissociative attachment, with the electron on what is lost, in eV", "methods_and_checks": ["A threshold is the least energy that an electron has to bring for the parts at rest, with no barrier or resonance calculated, and a negative one means that the step gives out energy. Single points in PySCF, in a triple-zeta basis with diffuse functions (quadruple zeta for CCSD(T)), on ωB97X-D3(BJ) structures, with a shared spin–orbit shift and, unless the value is vertical, zero-point energy. A member may never have been made. Each ion has the lowest form that any start reached. Other isomers weren't searched for, and may lie lower. Thresholds of attachment aren't checked against measurements."], "members": [{"member": "e⁻ + TiCl3(SMe) → TiCl3 + SMe⁻", "note": "ωB97M-V is 0.44 eV from CCSD(T) for this value, so the main value is unsure. CCSD(T) is unsure, since its triples move it by 0.69 eV for this value.", "ωB97M-V": 0.63, "PBE0-D3(BJ)": 0.93, "r²SCAN-D4": 1.21, "B2GP-PLYP-D3(BJ)": 1.22, "CCSD(T)": 1.07}, {"member": "e⁻ + ZrCl3(SMe) → ZrCl3 + SMe⁻", "ωB97M-V": 1.72, "PBE0-D3(BJ)": 1.84, "r²SCAN-D4": 1.84, "B2GP-PLYP-D3(BJ)": 1.96, "CCSD(T)": 1.8}, {"member": "e⁻ + HfCl3(SMe) → HfCl3 + SMe⁻", "ωB97M-V": 2.06, "PBE0-D3(BJ)": 2.13, "r²SCAN-D4": 2.11, "B2GP-PLYP-D3(BJ)": 2.23, "CCSD(T)": 2.07}, {"member": "e⁻ + VCl3(SMe) → VCl3 + SMe⁻", "note": "ωB97M-V is 0.53 eV from CCSD(T) for this value, so the main value is unsure. CCSD(T) is unsure, since its triples move it by 0.87 eV for this value.", "ωB97M-V": 0.21, "PBE0-D3(BJ)": 0.54, "r²SCAN-D4": 0.92, "B2GP-PLYP-D3(BJ)": 0.98, "CCSD(T)": 0.74}, {"member": "e⁻ + GeCl3(SMe) → GeCl3 + SMe⁻", "ωB97M-V": 1.22, "PBE0-D3(BJ)": 1.28, "r²SCAN-D4": 1.18, "B2GP-PLYP-D3(BJ)": 1.35, "CCSD(T)": 1.33}, {"member": "e⁻ + SnCl3(SMe) → SnCl3 + SMe⁻", "ωB97M-V": 0.94, "PBE0-D3(BJ)": 0.97, "r²SCAN-D4": 0.87, "B2GP-PLYP-D3(BJ)": 1.02, "CCSD(T)": 1.01}], "agreement": {"margin": 0.05, "all methods": {"on_each_member's_sign": {"agree": 6, "disagree": 0}, "on_each_pair's_order": {"agree": 12, "disagree": 1, "too_close_to_tell": 2}}, "PBE0-D3(BJ) against ωB97M-V": {"on_each_member's_sign": {"agree": 6, "disagree": 0}, "on_each_pair's_order": {"agree": 14, "disagree": 0, "too_close_to_tell": 1}, "mean_difference": 0.152, "mean_absolute_difference_as_percent_of_the_mean_size": 13.4, "mean_absolute_difference_in_changes_between_members_as_percent_of_their_mean_size": 17.7}, "r²SCAN-D4 against ωB97M-V": {"on_each_member's_sign": {"agree": 6, "disagree": 0}, "on_each_pair's_order": {"agree": 12, "disagree": 1, "too_close_to_tell": 2}, "mean_difference": 0.225, "mean_absolute_difference_as_percent_of_the_mean_size": 23.2, "mean_absolute_difference_in_changes_between_members_as_percent_of_their_mean_size": 45.5}, "B2GP-PLYP-D3(BJ) against ωB97M-V": {"on_each_member's_sign": {"agree": 6, "disagree": 0}, "on_each_pair's_order": {"agree": 13, "disagree": 1, "too_close_to_tell": 1}, "mean_difference": 0.33, "mean_absolute_difference_as_percent_of_the_mean_size": 29.2, "mean_absolute_difference_in_changes_between_members_as_percent_of_their_mean_size": 38.3}, "CCSD(T) against ωB97M-V": {"on_each_member's_sign": {"agree": 6, "disagree": 0}, "on_each_pair's_order": {"agree": 14, "disagree": 1}, "mean_difference": 0.207, "mean_absolute_difference_as_percent_of_the_mean_size": 18.3, "mean_absolute_difference_in_changes_between_members_as_percent_of_their_mean_size": 29.2}}}, {"quantity": "the threshold at 0 K of dissociative ionisation, in eV", "methods_and_checks": ["A threshold is the least energy that an electron has to bring for the parts at rest, with no barrier or resonance calculated, and a negative one means that the step gives out energy. Single points in PySCF, in a triple-zeta basis with diffuse functions (quadruple zeta for CCSD(T)), on ωB97X-D3(BJ) structures, with a shared spin–orbit shift and, unless the value is vertical, zero-point energy. A member may never have been made. Each ion has the lowest form that any start reached. Other isomers weren't searched for, and may lie lower. The check that follows covers only the members that are marked as within it. On 16 measured thresholds of dissociative ionisation (of halomethanes, three hydrides and three carbonyls), ωB97M-V is off by a mean of 0.25 eV (2.1%), which passes the limit of 3% that was set beforehand, as do its trends."], "members": [{"member": "e⁻ + TiCl3(SMe) → TiCl3⁺ + SMe + 2 e⁻", "ωB97M-V": 11.6, "PBE0-D3(BJ)": 11.59, "r²SCAN-D4": 11.57, "B2GP-PLYP-D3(BJ)": 11.7, "CCSD(T)": 11.73}, {"member": "e⁻ + ZrCl3(SMe) → ZrCl3⁺ + SMe + 2 e⁻", "ωB97M-V": 11.4, "PBE0-D3(BJ)": 11.35, "r²SCAN-D4": 11.32, "B2GP-PLYP-D3(BJ)": 11.51, "CCSD(T)": 11.49}, {"member": "e⁻ + HfCl3(SMe) → HfCl3⁺ + SMe + 2 e⁻", "ωB97M-V": 11.64, "PBE0-D3(BJ)": 11.57, "r²SCAN-D4": 11.59, "B2GP-PLYP-D3(BJ)": 11.71, "CCSD(T)": 11.68}, {"member": "e⁻ + GeCl3(SMe) → GeCl3⁺ + SMe + 2 e⁻", "ωB97M-V": 11.51, "PBE0-D3(BJ)": 11.5, "r²SCAN-D4": 11.47, "B2GP-PLYP-D3(BJ)": 11.54, "CCSD(T)": 11.57}, {"member": "e⁻ + SnCl3(SMe) → SnCl3⁺ + SMe + 2 e⁻", "ωB97M-V": 11.41, "PBE0-D3(BJ)": 11.36, "r²SCAN-D4": 11.35, "B2GP-PLYP-D3(BJ)": 11.43, "CCSD(T)": 11.46}], "agreement": {"margin": 0.05, "all methods": {"on_each_member's_sign": {"agree": 5, "disagree": 0}, "on_each_pair's_order": {"agree": 7, "disagree": 0, "too_close_to_tell": 3}}, "PBE0-D3(BJ) against ωB97M-V": {"on_each_member's_sign": {"agree": 5, "disagree": 0}, "on_each_pair's_order": {"agree": 8, "disagree": 0, "too_close_to_tell": 2}, "mean_difference": -0.038, "mean_absolute_difference_as_percent_of_the_mean_size": 0.3, "mean_absolute_difference_in_changes_between_members_as_percent_of_their_mean_size": 23.9}, "r²SCAN-D4 against ωB97M-V": {"on_each_member's_sign": {"agree": 5, "disagree": 0}, "on_each_pair's_order": {"agree": 8, "disagree": 0, "too_close_to_tell": 2}, "mean_difference": -0.052, "mean_absolute_difference_as_percent_of_the_mean_size": 0.5, "mean_absolute_difference_in_changes_between_members_as_percent_of_their_mean_size": 17.9}, "B2GP-PLYP-D3(BJ) against ωB97M-V": {"on_each_member's_sign": {"agree": 5, "disagree": 0}, "on_each_pair's_order": {"agree": 7, "disagree": 0, "too_close_to_tell": 3}, "mean_difference": 0.066, "mean_absolute_difference_as_percent_of_the_mean_size": 0.6, "mean_absolute_difference_in_changes_between_members_as_percent_of_their_mean_size": 37.3}, "CCSD(T) against ωB97M-V": {"on_each_member's_sign": {"agree": 5, "disagree": 0}, "on_each_pair's_order": {"agree": 8, "disagree": 0, "too_close_to_tell": 2}, "mean_difference": 0.074, "mean_absolute_difference_as_percent_of_the_mean_size": 0.6, "mean_absolute_difference_in_changes_between_members_as_percent_of_their_mean_size": 32.8}}}, {"quantity": "the threshold at 0 K of dissociative attachment, with the electron on what remains, in eV", "methods_and_checks": ["A threshold is the least energy that an electron has to bring for the parts at rest, with no barrier or resonance calculated, and a negative one means that the step gives out energy. Single points in PySCF, in a triple-zeta basis with diffuse functions (quadruple zeta for CCSD(T)), on ωB97X-D3(BJ) structures, with a shared spin–orbit shift and, unless the value is vertical, zero-point energy. A member may never have been made. Each ion has the lowest form that any start reached. Other isomers weren't searched for, and may lie lower. Thresholds of attachment aren't checked against measurements."], "members": [{"member": "e⁻ + TiCl3(SMe) → TiCl3⁻ + SMe", "note": "ωB97M-V is 0.67 eV from CCSD(T) for this value, so the main value is unsure. CCSD(T) is unsure, since its triples move it by 1.07 eV for this value.", "ωB97M-V": 0.25, "PBE0-D3(BJ)": 0.58, "r²SCAN-D4": 1.07, "B2GP-PLYP-D3(BJ)": 0.95, "CCSD(T)": 0.92}, {"member": "e⁻ + ZrCl3(SMe) → ZrCl3⁻ + SMe", "note": "The methods disagree on the spin of ZrCl3⁻: the triplet is lower in PBE0-D3(BJ), by up to 0.02 eV. The relaxed ZrCl3⁻ is taken as the singlet in every method. In the reference determinant of B2GP-PLYP-D3(BJ), ZrCl3⁻ is a mixture of spins (⟨S²⟩ is 0.62, against 0.00 for a pure singlet), which makes B2GP-PLYP-D3(BJ) less sure.", "ωB97M-V": 2.09, "PBE0-D3(BJ)": 2.24, "r²SCAN-D4": 2.26, "B2GP-PLYP-D3(BJ)": 2.38, "CCSD(T)": 2.15}, {"member": "e⁻ + HfCl3(SMe) → HfCl3⁻ + SMe", "ωB97M-V": 2.52, "PBE0-D3(BJ)": 2.62, "r²SCAN-D4": 2.71, "B2GP-PLYP-D3(BJ)": 2.63, "CCSD(T)": 2.43}, {"member": "e⁻ + GeCl3(SMe) → GeCl3⁻ + SMe", "ωB97M-V": -0.85, "PBE0-D3(BJ)": -0.76, "r²SCAN-D4": -0.84, "B2GP-PLYP-D3(BJ)": -0.73, "CCSD(T)": -0.71}, {"member": "e⁻ + SnCl3(SMe) → SnCl3⁻ + SMe", "ωB97M-V": -1.35, "PBE0-D3(BJ)": -1.32, "r²SCAN-D4": -1.4, "B2GP-PLYP-D3(BJ)": -1.38, "CCSD(T)": -1.32}], "agreement": {"margin": 0.05, "all methods": {"on_each_member's_sign": {"agree": 5, "disagree": 0}, "on_each_pair's_order": {"agree": 10, "disagree": 0}}, "PBE0-D3(BJ) against ωB97M-V": {"on_each_member's_sign": {"agree": 5, "disagree": 0}, "on_each_pair's_order": {"agree": 10, "disagree": 0}, "mean_difference": 0.14, "mean_absolute_difference_as_percent_of_the_mean_size": 9.9, "mean_absolute_difference_in_changes_between_members_as_percent_of_their_mean_size": 6.2}, "r²SCAN-D4 against ωB97M-V": {"on_each_member's_sign": {"agree": 5, "disagree": 0}, "on_each_pair's_order": {"agree": 10, "disagree": 0}, "mean_difference": 0.228, "mean_absolute_difference_as_percent_of_the_mean_size": 17.6, "mean_absolute_difference_in_changes_between_members_as_percent_of_their_mean_size": 18.0}, "B2GP-PLYP-D3(BJ) against ωB97M-V": {"on_each_member's_sign": {"agree": 5, "disagree": 0}, "on_each_pair's_order": {"agree": 10, "disagree": 0}, "mean_difference": 0.238, "mean_absolute_difference_as_percent_of_the_mean_size": 17.7, "mean_absolute_difference_in_changes_between_members_as_percent_of_their_mean_size": 15.4}, "CCSD(T) against ωB97M-V": {"on_each_member's_sign": {"agree": 5, "disagree": 0}, "on_each_pair's_order": {"agree": 10, "disagree": 0}, "mean_difference": 0.162, "mean_absolute_difference_as_percent_of_the_mean_size": 14.0, "mean_absolute_difference_in_changes_between_members_as_percent_of_their_mean_size": 15.3}}}]}